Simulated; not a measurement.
{"formula": "FeVO4", "space_group": "P2/c", "property": "band gap", "method": {"name": "HSE06, without phonons or spin–orbit coupling", "program": "dft", "known_error": "In our tests on 44 magnetic insulators of 3d metals, HSE06 missed the measured gap, mostly an edge of absorption, by 0.7 eV on average, and was usually too wide."}, "notes": ["Whether the gap is direct is judged in the zone of the magnetic cell, which is twice as large as the crystal's primitive cell and folds its bands.", "Excitations within a partly filled d shell can absorb light far below this gap.", "The remaining notes are on the crystal's structure and ground state.", "r²SCAN+U can choose the wrong magnetic order, or give one to a crystal that really has none."], "caution": "The crystal's structure or ground state is in some doubt; see the notes after the results.", "structure": {"cell": {"a": 4.504, "b": 5.512, "c": 4.796, "beta": 90.55}, "sites": [["Fe", "2e", 0, 0.1818, 0.25], ["V", "2f", 0.5, 0.6808, 0.25], ["O", "4g", 0.242, 0.124, 0.597], ["O", "4g", 0.28, 0.389, 0.0636]], "relaxed_in": "r²SCAN+U (U = 2.5 eV on Fe and 1 eV on V)", "starting_structure": "a calculated one from the Open Quantum Materials Database"}, "values": {"band_gap_eV": 2.8, "gap_type": "indirect", "least_direct_gap_eV": 3.01, "sizes_of_the_largest_moments_within_atomic_spheres_μB": {"Fe": 3.96}}, "measured": ["Measured on FeVO4 (phase I, P-1): band gap 2.1 eV.", "Measured on FeVO4 (P-1): optical gap 2.1 eV.", "Measured on FeVO4 (P-1): ordered moment 4.51 μB (for Fe, the largest of three sites, along the ellipse's major axis, at 2 K, by neutron diffraction)."], "ground_state": {"method": "r²SCAN+U", "program": "dft", "energy_above_hull_meV_per_atom": 31, "band_gap_eV": 1.85, "magnetic_order": "antiferromagnetic"}, "notes_on_the_results": {"notes": ["The remaining notes are on the crystal's structure and ground state.", "Another structure of this formula, a measured one (COD 1525160) in space group P-1, lies 30 meV per atom below the crystal."]}, "run_times": {"this_property": ["HSE06 single point with band energies (24 atoms, 36 k-points, bands at 13 k-points, spin-polarised): 86 s on 16 vCPUs (AMD EPYC)."]}}